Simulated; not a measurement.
{"formula": "Ba3AgAl", "space_group": "P2_1/m", "property": "relaxed structure and formation energy", "method": {"name": "r²SCAN", "program": "dft", "known_error": "On alloys and other crystals with few anions or none in our tests, it missed measured formation enthalpies by 0.05 eV per atom and volumes by 1.5% on average. Its competing phases and elements may have used any of our builds. Put on one zero, their energies agreed within 0.13 meV per atom in nine of ten, but about one magnetic run in fifty ended in another state."}, "notes": ["A learned potential took the relaxation's first steps, and DFT finished it. No distortion of lower symmetry was looked for, except any that an order of spins or orbitals brings, so the crystal may be unstable against one.", "In our tests the cohesive energies of 22 transition metals missed by 0.4 eV per atom on average, and a compound carries its elements' errors in proportion.", "The states at the Fermi level are averaged over about 0.1 eV.", "A label such as Ba1 counts that element's sites, in the structure's order.", "Our list of phases has no other structure of this formula, so none was compared."], "structure": {"cell": {"a": 9.627, "b": 4.652, "c": 9.998, "beta": 110.08}, "sites": [["Ba", "2e", 0.1057, 0.25, 0.2316], ["Ba", "2e", 0.3089, 0.25, 0.9264], ["Ba", "2e", 0.6459, 0.25, 0.4122], ["Ag", "2e", 0.6218, 0.25, 0.7942], ["Al", "2e", 0.0462, 0.25, 0.5636]], "relaxed_in": "r²SCAN", "before_relaxation": {"source": "a calculated one from the Alexandria database", "space_group": "P2_1/m", "cell": {"a": 9.759, "b": 4.681, "c": 9.907, "beta": 112.29}, "sites": [["Ba", "2e", 0.0929, 0.25, 0.2275], ["Ba", "2e", 0.3102, 0.25, 0.9256], ["Ba", "2e", 0.6442, 0.25, 0.4154], ["Ag", "2e", 0.6286, 0.25, 0.7959], ["Al", "2e", 0.0404, 0.25, 0.5669]]}}, "values": {"formation_energy_eV_per_atom": null, "energy_above_hull_meV_per_atom": null, "cohesive_energy_eV_per_atom": 2.68, "band_gap_eV": 0.0, "states_at_fermi_level_per_eV_per_atom": 0.8, "unenhanced_sommerfeld_coefficient_mJ_per_K2_per_mol_of_atoms": 1.88, "density_g_per_cm3": 4.32, "volume_Å3_per_atom": 42.05, "magnetic_order": "antiferromagnetic", "kind_of_order_is_decided_in_this_method": true, "net_moment_μB_per_formula_unit": 0.0, "dimensions_of_bonding": 3, "is_polar": false, "nearest_neighbours_Å": {"Al–Al": 2.65, "Ba–Ag": 3.52, "Ba–Al": 3.56}, "neighbours": {"Ba1": "3 Al (1 at 3.56 and 2 at 3.71 Å), 2 Ag at 3.58 Å and 5 Ba (1 at 4.15, 2 at 4.24 and 2 at 4.42 Å)", "Ba2": "3 Ag (2 at 3.52 and 1 at 3.68 Å), 1 Al at 3.64 Å and 7 Ba at 4.15 to 4.42 Å", "Ba3": "3 Ag (2 at 3.56 and 1 at 3.90 Å), 3 Al (1 at 3.62 and 2 at 3.71 Å) and 6 Ba (2 at 4.24, 2 at 4.25 and 2 at 4.45 Å)", "Ag": "8 Ba at 3.52 to 3.90 Å", "Al": "2 Al at 2.65 Å (122° apart) and 7 Ba at 3.56 to 3.71 Å"}, "lowest_mixture_of_other_formulas": null, "energy_above_that_mixture_meV_per_atom": null}, "notes_on_the_results": {"notes": ["The hull is built from a list of measured and predicted phases of these elements, in the same method. Most of those were relaxed by a learned potential and then loosely by DFT, which in a few left the potential's cell as it was. Unlike the crystal, the competing phases and elements weren't searched for opposed orders of spins that no one atom holds, which could lower some of them.", "The formation energy is relative to bcc Ba, fcc Ag and fcc Al. The magnetic state that is counted for Ba may not be the lowest in this method, and a lower one would raise the formation energy.", "Each spin is spread over several atoms or lies between them. The spin density's absolute value adds up to 1.40 μB per formula unit, and the moments within atomic spheres, without their signs, to 0.28. The state that counts as parallel spins has a net moment of 0.81 μB per formula unit, though part of that state's own spin density is opposed, so that its absolute value adds up to 1.37. DFT often gives a metal weak moments that the real one lacks, so this one's may not be real.", "Against the structure on which the magnetic orders were first compared, the lowest one's relaxation shifts atoms by up to 0.05 Å."]}, "run_times": {"relaxation_and_ground_state": ["The learned potential PET-MAD, first guess at the structure, which DFT may not use (10 atoms): 10 s on 4 vCPUs (AMD EPYC).", "r²SCAN single point, 2 runs (10 atoms): 19 s (80 k-points, light settings) and 2.0 min (32 k-points, spin-polarised) on 4 vCPUs (Intel Xeon).", "r²SCAN single point, 9 runs (spin-polarised, light settings): from 13 s (10 atoms, 80 k-points) to 2.3 min (20 atoms, 40 k-points) on 16 vCPUs (Intel Xeon), summing to 6.8 min.", "r²SCAN relaxation, 6 runs (10 atoms): from 8 s (210 k-points, 2 steps) to 74 s (100 k-points, spin-polarised, 7 steps) on 16 vCPUs, summing to 3.9 min.", "r²SCAN single point, 29 runs (spin-polarised): from 28 s (10 atoms, 36 k-points, light settings) to 11 min (20 atoms, 120 k-points) on 4 vCPUs (Intel Xeon), summing to 85 min.", "r²SCAN single point, 2 runs (20 atoms, 264 k-points, spin-polarised): 2.2 to 3.0 min each on 16 vCPUs (Intel Xeon).", "r²SCAN single point (10 atoms, 40 k-points, spin-polarised, light settings): 3.8 min on 4 vCPUs (Intel Xeon).", "r²SCAN relaxation (20 atoms, 120 k-points, spin-polarised, 6 steps): 3.9 min on 16 vCPUs (Intel Xeon).", "r²SCAN single point with band energies (20 atoms, 120 k-points, bands at 94 k-points, spin-polarised): 3.1 min on 16 vCPUs (Intel Xeon).", "Together these used 12 vCPU-hours."]}}